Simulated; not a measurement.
{"film": "amorphous InGaZnO₄ (cooled at 270 K/ps)", "defect": "an oxygen vacancy", "method": "Plane-wave PAW DFT in VASP 6.6.1, with the potentials In_d, Ga_d_GW, Zn, O and H, at 450 eV, in a periodic amorphous cell of about 72 metal atoms, made self-consistent at the one k-point (¼, ¼, ¼). Each run begins with a rough one in PBEsol, which in a charged cell gives a BRMIX warning, as it starts from neutral atoms. Every run is a single point at a structure that r²SCAN relaxed in our DFT code, in a cell that a learned potential had quenched. A defect's structure is a minimum from a search about one site. It needn't be the lowest there, nor its charge the stable one. The cell has one defect for about 100 O, and a uniform background cancels any charge. Its O are matched to the perfect film's by the least movement, which also names any vacant site, and a distance from the defect is from the nearest of that site and its H. r²SCAN and LAK are meta-GGAs, and HSE06 is a screened hybrid. A quadrupole coupling, as NMR sees it, is C_Q = eQV_zz/h, where V_zz is the largest principal value in size of the electric field gradient at the nucleus, with the atoms at rest and no spin. η is that tensor's asymmetry, from 0 to 1, and near 1 the sign of C_Q means little. Q is 2.85783 for ²H, −25.58 for ¹⁷O, 772 for ¹¹⁵In, 107 for ⁷¹Ga and 122 for ⁶⁷Zn, in mb (Pyykkö, Mol. Phys. 116, 1328, 2018), the last good to 8%. The cores are frozen, so their polarisation is left out. The atoms described are any H, any hydroxyl's O, the nearest metal to any H on metal and, where electrons are trapped, the nearby metal or pair of metals whose spheres gain most s electrons in r²SCAN. Beside an H, those must also match the metals that hold the electrons in our DFT code. If that leaves no O or no metal, the most changed one is added, which is that within 4 Å whose 1s level the defect moves most, up or down. In, Ga and Zn count as bonded to O within 2.65, 2.35 and 2.5 Å, and to H within 2.45, 2.2 and 2.25, and H to O within 1.3.", "film's_making": "The film is modelled by 8 cubic, periodic and stoichiometric cells of 168 atoms, with no surface and no hydrogen of their own. A learned potential cooled each from a melt, at 270 K/ps from 1,900 to 700 K, at no pressure. r²SCAN relaxed the cells to zero pressure, though a cube keeps a shear stress of about 1 GPa, and aged them: it put a vacancy (neutral, and +2) or a proton at each O, or a hydride beside each metal atom, relaxed, undid that and relaxed again, and kept any form that was over 0.04 eV lower with no O–O or metal–metal bond. A wider search can still find lower ones. A sputtered or ALD film isn't made so, and its structure may differ.", "known_errors": "Against PySCF's r²SCAN with all electrons in 11 small molecules, the gradients at In, Ga and Zn were on average 10 to 12% too small with the usual potentials, and 2 to 4% with semicore ones, which free the next s and p shells. With either they were about 4% too small at O, and 3% too large at H. In four cells of amorphous InGaZnO₄, semicore potentials raised In's by 10%, Ga's by 9% and Zn's by 4%. No value here is corrected for that. In five defects' cells with the usual potentials, a cutoff of 600 eV or four k-points moved an element's in r²SCAN by under 1% on average. No larger cell was tried, and no second code has repeated a film.", "lab_check": "Against seven measured couplings of Zn, Ga and O in crystalline oxides and hydroxides, r²SCAN's median miss was 20%, which misses our bar of 15%, LAK's 20% and HSE06's 18%. r²SCAN's were 20 to 26% too small at three Ga, 43% at the one Zn, and up to 17% too large at three O. With semicore potentials, which we tried afterwards, its median miss was 18%. We found none at In or H, or in a film.", "series": "Quadrupole couplings: oxygen vacancies in amorphous InGaZnO₄ (cooled at 270 K/ps)", "cell": {"name": "cell 8, site 125", "atoms_with_no_defect": "In24 Ga24 Zn24 O96", "side_Å": 12.96, "film's_density_g/cm³": 5.75}, "charge": "0", "metals_about_the_vacant_site_in_the_perfect_film": "InZn3", "atoms_within_4_Å_of_the_defect_or_described_below,_by_their_numbers_in_this_cell,_xyz_in_Å": "the vacant site: 0.00 0.00 0.00; In 20: 0.71 -1.19 0.33; Zn 68: -0.07 1.20 1.24; Zn 52: -1.96 -0.74 -0.44; Zn 70: 1.64 1.07 -1.30; O 142: -0.83 -2.16 -1.06; O 160: 2.30 -0.73 -0.95; O 84: -0.23 2.05 -1.75; O 158: -1.44 0.65 2.74; O 163: 1.76 2.75 -0.40; O 164: -0.50 3.06 1.12; O 123: -2.98 0.67 -1.32; O 101: 1.70 -2.54 1.47; O 134: -3.11 -1.42 0.92; O 147: 1.12 1.72 3.00; Ga 45: 0.04 3.62 -0.59; Ga 37: -1.74 1.72 -2.77; Ga 27: -2.53 -0.90 2.56; O 72: 2.13 0.88 -3.17", "nuclei": [{"nucleus": "¹⁷O of atom 160", "is": "the most changed O within 4 Å", "neighbours_(and_how_many_O_each_metal_has)": "Ga at 1.82 Å (4 O), Zn at 1.95 Å (4 O), In at 2.09 Å (3 O)", "from_the_defect_Å": 2.6, "in_the_perfect_film": "Ga at 1.79 Å (4 O), Zn at 2.01 Å (5 O), In at 2.06 Å (6 O)", "moved_from_there_Å": 0.29, "in_the_perfect_film_in_r²SCAN": {"C_Q_MHz": 5.66, "η": 0.52}, "C_Q_MHz": {"r²SCAN": -5.44, "LAK": -5.1, "HSE06": -5.67}, "η": {"r²SCAN": 0.92, "LAK": 0.92, "HSE06": 0.9}}, {"nucleus": "¹¹⁵In of atom 20", "is": "a metal with a share of the trapped electrons", "neighbours": "O at 2.02, 2.09 and 2.29 Å; nearest metal Zn at 2.68 Å", "from_the_defect_Å": 1.43, "in_the_perfect_film": "O at 2.06, 2.07, 2.16, 2.17, 2.50 and 2.52 Å; nearest metal Zn at 3.00 Å", "moved_from_there_Å": 1.05, "s_electrons_gained_in_r²SCAN": 0.15, "in_the_perfect_film_in_r²SCAN": {"C_Q_MHz": 220, "η": 0.58}, "C_Q_MHz": {"r²SCAN": -348, "LAK": -353, "HSE06": -374}, "η": {"r²SCAN": 0.57, "LAK": 0.55, "HSE06": 0.56}}, {"nucleus": "⁶⁷Zn of atom 68", "is": "a metal with a share of the trapped electrons", "neighbours": "O at 1.92, 2.10 and 2.19 Å; nearest metal In at 2.68 Å", "from_the_defect_Å": 1.73, "in_the_perfect_film": "O at 1.89, 1.91, 2.10 and 2.11 Å; nearest metal Ga at 2.79 Å", "moved_from_there_Å": 0.21, "s_electrons_gained_in_r²SCAN": 0.05, "in_the_perfect_film_in_r²SCAN": {"C_Q_MHz": -29.2, "η": 0.74}, "C_Q_MHz": {"r²SCAN": -27.8, "LAK": -28.6, "HSE06": -29.3}, "η": {"r²SCAN": 0.6, "LAK": 0.61, "HSE06": 0.57}}], "other_atoms_within_4_Å": {"columns": "the atom (and its neighbours), its distance from the defect in Å, C_Q in MHz in the perfect film in r²SCAN, the same here in r²SCAN, LAK and HSE06, and η here in r²SCAN", "rows": ["Zn 52 (3 O, was 4 O) 2.14 23.2 41.0 41.2 41.2 0.25", "Zn 70 (4 O, was 5 O) 2.35 19.9 32.0 32.5 32.6 0.68", "O 142 (InZn3) 2.55 3.32 4.20 3.91 4.33 0.39", "O 84 (Ga2Zn2) 2.70 -3.29 -2.53 -2.38 -2.68 0.77", "O 158 (Ga2Zn) 3.16 2.62 -2.43 -2.34 -2.56 0.92", "O 163 (Ga2Zn) 3.29 5.07 5.13 4.83 5.27 0.03", "O 164 (GaZn2) 3.30 3.32 3.31 3.13 3.42 0.34", "O 123 (Ga3Zn) 3.33 -3.24 -3.03 -2.92 -3.12 0.47", "O 101 (In2Zn) 3.39 5.05 4.34 3.99 4.56 0.65", "O 134 (Ga2Zn) 3.53 5.71 5.60 5.23 5.80 0.51", "O 147 (InGaZn2) 3.63 -3.14 -3.19 -3.04 -3.36 0.50", "Ga 45 (5 O) 3.66 13.6 15.1 15.3 15.7 0.92", "Ga 37 (5 O) 3.70 20.1 -20.4 -20.7 -21.3 0.87", "Ga 27 (4 O) 3.71 -12.1 11.5 11.4 12.0 0.95", "O 72 (InZn3) 3.92 2.59 2.77 2.64 2.85 0.21"]}, "run_times": ["r²SCAN ground state, with core levels and field gradients, in VASP, 2 runs (167 to 168 atoms): 703 to 765 s each on 16 vCPUs (AMD EPYC, Intel Xeon).", "LAK ground state, with core levels and field gradients, in VASP (167 atoms): 1,043 s on 16 vCPUs (AMD EPYC).", "HSE06 ground state, with core levels and field gradients, in VASP (167 atoms): 3,035 s on 16 vCPUs (Intel Xeon)."]}